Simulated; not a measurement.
{"material": "amorphous Ti₅₃Ga₃₀Si₁₇ oxide", "nominal_atomic_percent": {"Ga": 10.53, "O": 64.91, "Si": 5.96, "Ti": 18.6}, "how_its_cells_were_made": "The learned potential PET-MAD-S 1.6 cooled 6 melts of about 98 atoms (starting temperature 3100 to 3600 K) at 68 to 78 K/ps, with its pressure corrected to DFT's, to 45% of their starting temperature, and then to 300 K in a few ps. VASP, in r²SCAN+rVV10 without spin, then relaxed each glass's atoms and volume at 0 K. Springs kept the hot anions from pairing. So fast a quench leaves more disorder than a real glass has, and the composition may really crystallise or unmix.", "cell": "Number 1 of 6. One cell's values scatter about the glass's.", "atoms_in_the_cell": {"Ga": 10, "O": 63, "Si": 6, "Ti": 18}, "structure": {"method": "A learned potential's quench, last relaxed in r²SCAN+rVV10 by our DFT code.", "cubic_cell_side_angstrom": 10.659, "positions_angstrom": {"Ga": [[4.92, 9.15, 8.72], [6.62, 0.77, 9.09], [5.2, 6.51, 2.76], [3.58, 4.55, 10.19], [8.44, 7.08, 5.47], [6.56, 3.79, 10.23], [1.08, 0.39, 0.31], [10.03, 9.41, 3.08], [0.97, 0.31, 5.73], [7.46, 10.15, 6.25]], "O": [[7.5, 6.09, 6.78], [6.21, 10.33, 7.6], [2.42, 6.22, 5.17], [5.05, 9.94, 5.1], [5.07, 4.3, 0.64], [3.17, 3.04, 9.34], [4.76, 7.17, 0.91], [2.24, 8.08, 1.24], [10.07, 7.38, 6.2], [6.89, 5.52, 9.66], [0.91, 10.29, 7.62], [6.57, 3.35, 2.84], [0.95, 4.03, 5.05], [1.4, 4.8, 7.59], [8.33, 1.41, 8.79], [5.14, 10.56, 9.89], [10.09, 0.19, 4.29], [6.34, 4.13, 7.56], [5.73, 2.42, 9.3], [9.36, 4.67, 2.02], [7.51, 0.87, 5.08], [7.56, 0.31, 0.37], [0.01, 7.78, 3.64], [9.07, 10.11, 7.1], [2.57, 5.89, 0.04], [10.44, 0.98, 9.87], [6.86, 6.06, 1.86], [9.64, 1.34, 1.85], [3.92, 1.39, 7.97], [4.76, 6.95, 6.68], [8.1, 3.16, 0.23], [7.47, 8.42, 0.4], [3.61, 9.57, 7.45], [1.33, 5.4, 2.81], [5.79, 9.84, 1.96], [8.3, 9.52, 2.62], [7.17, 3.94, 5.14], [4.42, 1.88, 1.01], [8.89, 5.9, 4.09], [6.17, 6.51, 4.39], [9.14, 4.07, 6.96], [9.08, 2.82, 3.93], [6.01, 7.68, 8.97], [0.92, 1.91, 3.56], [4.44, 8.15, 3.53], [5.2, 1.39, 3.49], [3.61, 4.13, 6.32], [10.32, 7.12, 1.09], [7.26, 8.5, 5.49], [3.45, 8.15, 9.53], [4.25, 5.26, 8.51], [5.31, 2.08, 6.14], [1.78, 1.84, 1.12], [3.11, 2.93, 3.17], [0.08, 1.82, 6.68], [0.75, 8.54, 9.76], [0.3, 9.69, 1.4], [2.68, 0.97, 5.59], [2.91, 0.18, 2.83], [1.91, 7.47, 7.29], [2.5, 0.0, 9.88], [4.15, 5.03, 3.07], [1.46, 9.29, 5.18]], "Si": [[7.3, 9.69, 1.39], [3.27, 7.32, 0.26], [0.71, 8.25, 0.67], [10.0, 1.63, 3.4], [7.62, 4.44, 6.6], [2.23, 1.65, 2.65]], "Ti": [[8.88, 1.59, 0.17], [4.8, 3.16, 2.24], [1.01, 7.64, 5.46], [6.58, 6.86, 0.28], [5.9, 6.16, 7.97], [9.9, 0.69, 7.99], [6.43, 2.16, 4.64], [5.4, 7.9, 5.15], [4.59, 10.19, 3.27], [4.55, 3.15, 7.6], [3.81, 1.32, 9.99], [10.31, 6.12, 2.63], [2.87, 5.73, 7.05], [8.14, 4.34, 3.28], [2.46, 4.73, 3.99], [0.27, 3.72, 6.6], [4.13, 0.43, 6.4], [1.96, 9.0, 8.38]]}}, "density": {"method": "The volume that VASP's r²SCAN+rVV10 gave after the learned potential's quench.", "known_error": "It was 4% from the measured density (root mean square) in 45 oxide glasses and dense films.", "g_per_cm3": 3.75}, "thermal_conductivity": {"method": "Calculated by the harmonic theory of Allen and Feldman, in r²SCAN+rVV10 without spin, by our plane-wave PAW DFT code. That relaxed the cell's atoms again at its volume, to 0.003 eV/Å, and found its force constants by perturbation theory, at 500 eV and Γ. They were interpolated to 4×4×4 wavevectors, with the long-ranged forces of the Born charges. A mode's diffusivity sums its couplings to the others by the heat flux, and we gave that sum's delta function a Gaussian's standard deviation of 1.3 meV, which is four spacings of the lower half of the modes. The modes have Bose–Einstein statistics, and the structure is frozen at every temperature. Anharmonicity, the long free paths of sound waves, any electrons' heat and a film's interfaces are left out.", "known_error": "It usually reads low, and it failed its check on films. For about 55 bulk oxide glasses at room temperature, it gave a median 0.8 of the measured value, and 0.65 to 1.1 for eight in ten. About a quarter of those were measured as diffusivities, which we multiplied by our own heat capacities. For 19 oxide and nitride films the median was 0.8 too, but that range was 0.5 to 1.6, and it predicted the changes between one laboratory's films no better than assuming none. In–Zn and In–Ga–Zn oxides read 0.45 to 0.75, and no oxide of Hf or Zr could be checked. Other temperatures are nearly unchecked, and the cold values can be much lower still, as Si₃N₄'s was at 100 K.", "cautions": ["Some of these results are doubtful; see the notes after them."], "at_300_k_w_per_m_k": 0.907, "along_x_y_and_z_at_300_k_w_per_m_k": [0.936, 0.96, 0.826], "by_temperature_w_per_m_k": {"100 K": 0.448, "150 K": 0.624, "200 K": 0.75, "250 K": 0.841, "300 K": 0.907, "400 K": 0.994, "500 K": 1.05, "600 K": 1.08}, "notes_on_the_results": {"cautions": ["In this cell, some interpolated modes away from Γ are imaginary, and are left out."]}}, "dielectric_response": {"method": "Perturbation theory in r²SCAN+rVV10 by our DFT code, on a shifted 2×2×2 mesh, with the ions' part from the harmonic modes at Γ. One soft mode can dominate that part in a cell.", "known_error": "These weren't themselves checked against measurements. In 356 oxide cells both constants were a median 2% above those of a method in VASP, whose static constant erred by about 25% against measured oxides. That one was 1.6 to 1.8 times too high for five of nine films with much La or Zr, and only 0.4 to 0.6 of the four highest measured constants, those of Nb₂O₅, SrTa₂O₆, LaLuO₃ and a bismuth borate.", "electronic_dielectric_constant": 4.0, "static_dielectric_constant": 17.5, "mean_born_charges_e": {"Ga": 3.16, "O": -2.2, "Si": 3.74, "Ti": 4.7}}, "run_times": ["r²SCAN+rVV10 relaxation, perturbation theory with a field and Allen–Feldman sums in our DFT code (97 atoms): 506 s on 16 vCPUs (AMD EPYC)."]}